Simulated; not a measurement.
{"formula": "YPSe2S2", "space_group": "P-1", "property": "electronic permittivity and Born charges", "method": {"name": "HSE06 perturbation theory, with the ions held, on the structure from r²SCAN+rVV10", "program": "dft", "known_error": "In our tests of HSE06 on 19 crystals without moments, the electronic permittivity was typically 2% from the measured one, and at worst 35% too low."}, "notes": ["The indices and the reflectance, at normal incidence, hold well below the gap and above the vibrations, and the polarisability is by Clausius and Mossotti's relation. A single permittivity is a mean over directions, and the single index and the reflectance follow from the mean electronic permittivity. The principal indices are listed lowest first, and the birefringence is their spread.", "Tensors have x along a and y in the plane of a and b, and a Born tensor is that of the atom at its site's listed position, with a row for each direction of the field. An element's sites are numbered in the structure's order.", "The structure's stability wasn't tested in HSE06.", "The remaining notes are on the crystal's structure and ground state.", "The gap in r²SCAN+rVV10 is typically 20 to 30% too narrow, by our tests."], "caution": "The crystal's structure or ground state is in some doubt; see the notes after the results.", "structure": {"cell": {"a": 6.529, "b": 6.708, "c": 7.061, "alpha": 87.33, "beta": 88.65, "gamma": 82.36}, "sites": [["Y", "2i", 0.2104, 0.2001, 0.0619], ["P", "2i", 0.3, 0.7634, 0.7973], ["Se", "2i", 0.1113, 0.5172, 0.7576], ["Se", "2i", 0.4324, 0.26, 0.3892], ["S", "2i", 0.0848, 0.0139, 0.7453], ["S", "2i", 0.3862, 0.7753, 0.0767]], "relaxed_in": "r²SCAN+rVV10", "starting_structure": "a calculated one from the Open Quantum Materials Database"}, "values": {"electronic_permittivity": 5.19, "refractive_index": 2.28, "principal_refractive_indices": [2.098, 2.313, 2.412], "birefringence": 0.314, "reflectance_below_the_gap": 0.152, "electronic_polarisability_Å3_per_formula_unit": 21.3, "electronic_permittivity_tensor": [[5.77, 0.05, -0.24], [0.05, 5.28, 0.25], [-0.24, 0.25, 4.52]], "born_charges_e": [{"site": "Y", "mean": 3.22, "tensor": [[4.15, 0.1, -0.18], [-0.07, 3.28, 0.14], [0.16, 0.34, 2.24]]}, {"site": "P", "mean": 2.28, "tensor": [[3.18, 0.13, -0.21], [0.23, 2.24, 0.34], [-0.51, 0.21, 1.43]]}, {"site": "Se1", "mean": -1.36, "tensor": [[-1.61, -0.24, 0.33], [-0.33, -1.78, 0.28], [0.24, 0.07, -0.67]]}, {"site": "Se2", "mean": -1.1, "tensor": [[-1.95, -0.16, 0], [-0.14, -0.4, -0.13], [0.09, -0.07, -0.96]]}, {"site": "S1", "mean": -1.55, "tensor": [[-1.79, 0.08, 0.16], [0.27, -2.0, -0.25], [0.09, -0.19, -0.87]]}, {"site": "S2", "mean": -1.5, "tensor": [[-1.98, 0.1, -0.1], [0.04, -1.34, -0.38], [-0.07, -0.36, -1.18]]}]}, "ground_state": {"method": "r²SCAN+rVV10", "program": "dft", "energy_above_hull_meV_per_atom": 13, "magnetic_order": "none"}, "notes_on_the_results": {"notes": ["Light that passes straight through the layers has indices of 2.293 and 2.402, which differ by 0.109.", "The remaining notes are on the crystal's structure and ground state.", "Another structure of this formula, one from OQMD in space group P-1 too but with its atoms arranged differently, lies 8 meV per atom below the crystal."]}, "run_times": {"this_property": ["HSE06 single point (12 atoms, 16 k-points): 34 s on 16 vCPUs (Intel Xeon).", "HSE06 DFPT permittivity and Born charges with their ground state (12 atoms, 16 k-points, further k-points of its own for the field's response): 6.9 min on 16 vCPUs (Intel Xeon).", "Together these used 2.0 vCPU-hours."]}}